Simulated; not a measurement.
{"formula": "La5Ge3", "space_group": "P6_3/mcm", "property": "relaxed structure and ground state", "method": {"name": "optB86b-vdW", "program": "VASP 6.6.1", "in_general": "The crystal is relaxed with density functional theory in VASP, a plane-wave PAW code, using optB86b-vdW, a nonlocal van der Waals functional, with spin. DFT starts from a learned potential's guess (PET-MAD or PET-OMat) where that lies near the starting structure, and from the starting structure too where the guess goes far. A few collinear magnetic orders are tried wherever a moment survives, and the relaxation keeps the starting symmetry unless such an order lowers it. All this is at 0 K, for perfectly ordered crystals, without zero-point energy, spin–orbit coupling or a Hubbard U. VASP gives the energies, forces and stresses, and our own optimiser moves the atoms and the cell, with the stress corrected for the finite cutoff."}, "values": {"volume_Å3_per_atom": 29.65, "density_g_per_cm3": 6.39, "formation_energy_eV_per_atom": -0.716, "band_gap_eV": 0.0, "magnetic_order": "none"}, "structure": {"cell": {"a": 8.963, "c": 6.82}, "sites": [["La", "4d", "1/3", "2/3", 0], ["La", "6g", 0.2469, 0, 0.25], ["Ge", "6g", 0.6073, 0, 0.25]], "relaxed_in": "optB86b-vdW", "starting_structure": "a calculated one from the Materials Project", "before_relaxation": {"space_group": "P6_3/mcm", "cell": {"a": 9.016, "c": 6.963}, "sites": [["La", "4d", "1/3", "2/3", 0], ["La", "6g", 0.2494, 0, 0.25], ["Ge", "6g", 0.6082, 0, 0.25]]}}, "notes_on_the_results": {"notes": ["Relaxed La₅Ge₃: space group P6_3/mcm, 16 atoms in the primitive cell, 29.65 Å³ per atom, 6.39 g/cm³", "Neighbours: La1 has 6 Ge at 3.24 Å and 8 La (2 at 3.41 and 6 at 3.84 Å). La2 has 5 Ge (2 at 3.08, 1 at 3.23 and 2 at 3.65 Å) and 6 La (2 at 3.83 and 4 at 3.84 Å). Ge has 9 La (7 at 3.08 to 3.24 and 2 at 3.65 Å). The shortest Ge–Ge distance is 3.92 Å.", "Formation energy: −0.716 eV per atom, from double hcp La (space group P6_3/mmc) and Ge (space group Fd-3m).", "Magnetism: no moments. No lower state came from starting with parallel or opposed spins.", "Band gap (optB86b-vdW): none, so it is a metal. The density of states at the Fermi level, averaged over about 0.1 eV, is 1.26 per eV per atom."]}, "run_times": {"this_calculation": ["VASP, optB86b-vdW single point, 10 runs: from 79 s (16 atoms, 12 k-points, spin-polarised, light settings) to 19 min (32 atoms, 48 k-points, spin-polarised, light settings) on 32 vCPUs, summing to 63 min.", "The learned potential PET-OMat, finite-difference Hessian to precondition DFT's relaxation (16 atoms): 8 s on 4 vCPUs (AMD EPYC).", "VASP, optB86b-vdW relaxation (16 atoms, 80 k-points, 4 steps): 16 min on 32 vCPUs (AMD EPYC).", "VASP, optB86b-vdW single point with band energies (16 atoms, 150 k-points, bands at 35 k-points): 7.6 min on 32 vCPUs (AMD EPYC).", "Together these used 46 vCPU-hours."]}}